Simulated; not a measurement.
{"material": "amorphous Al₈₀Mg₁₅Si₅ oxide", "nominal_atomic_percent": {"Al": 32.65, "Mg": 6.12, "O": 59.18, "Si": 2.04}, "how_its_cells_were_made": "The learned potential PET-MAD-S 1.6 cooled 6 melts of about 98 atoms (starting temperature 3100 to 3500 K) at 69 to 77 K/ps, with its pressure corrected to DFT's, to 45% of their starting temperature, and then to 300 K in a few ps. VASP, in r²SCAN+rVV10 without spin, then relaxed each glass's atoms and volume at 0 K. Springs kept the hot anions from pairing. So fast a quench leaves more disorder than a real glass has, and the composition may really crystallise or unmix.", "cell": "Number 6 of 6. One cell's values scatter about the glass's.", "atoms_in_the_cell": {"Al": 32, "Mg": 6, "O": 58, "Si": 2}, "structure": {"method": "A learned potential's quench, last relaxed in r²SCAN+rVV10 by our DFT code.", "cubic_cell_side_angstrom": 10.28, "positions_angstrom": {"Al": [[5.14, 8.82, 5.06], [5.41, 5.47, 8.5], [7.7, 4.3, 10.01], [0.11, 7.05, 6.93], [4.45, 8.15, 7.96], [1.7, 9.58, 8.3], [7.59, 0.64, 3.14], [6.97, 9.22, 9.67], [0.75, 2.09, 9.17], [0.55, 2.68, 5.93], [8.42, 6.01, 2.24], [4.34, 10.12, 10.19], [5.69, 2.74, 1.82], [4.97, 4.64, 4.03], [7.04, 6.27, 5.66], [9.08, 0.47, 5.76], [8.96, 4.62, 4.46], [1.7, 4.66, 8.04], [3.12, 0.81, 5.75], [3.49, 3.48, 5.87], [5.2, 2.14, 8.0], [1.33, 9.03, 5.23], [2.5, 1.57, 1.5], [7.47, 8.2, 7.22], [5.56, 5.77, 1.34], [6.03, 8.44, 2.22], [0.3, 1.32, 2.99], [2.88, 9.39, 2.78], [8.48, 1.68, 0.54], [9.33, 9.59, 8.7], [6.0, 1.64, 5.06], [2.88, 6.31, 10.24]], "Mg": [[3.61, 3.23, 9.92], [3.21, 6.39, 5.56], [0.04, 4.06, 1.35], [8.59, 8.16, 4.1], [1.66, 4.11, 3.65], [9.86, 6.79, 9.64]], "O": [[4.68, 8.64, 3.33], [5.71, 9.07, 0.57], [0.39, 5.77, 8.08], [4.05, 6.66, 8.84], [2.33, 4.71, 9.7], [8.49, 9.78, 7.17], [6.38, 6.4, 7.38], [4.07, 8.08, 6.27], [2.23, 2.4, 5.2], [9.18, 2.13, 6.75], [0.4, 8.35, 8.22], [0.25, 4.23, 5.11], [8.3, 8.13, 9.19], [6.04, 8.92, 8.19], [3.99, 6.39, 1.26], [7.44, 9.24, 2.84], [6.57, 2.13, 6.87], [8.89, 5.4, 0.48], [7.9, 3.87, 8.37], [6.8, 6.85, 1.95], [7.62, 0.87, 4.86], [1.92, 7.91, 2.96], [7.79, 4.22, 5.74], [8.69, 7.03, 6.55], [8.21, 6.22, 4.17], [2.61, 9.94, 4.43], [3.79, 1.98, 6.99], [4.9, 0.3, 5.39], [4.92, 3.79, 8.53], [1.14, 5.42, 2.3], [1.85, 10.14, 6.67], [6.15, 1.61, 3.05], [5.73, 4.41, 2.45], [3.61, 0.05, 1.45], [6.25, 5.33, 10.07], [6.79, 8.24, 5.48], [3.99, 2.68, 1.48], [8.15, 0.26, 9.86], [10.22, 1.49, 4.69], [9.75, 2.72, 10.21], [1.09, 3.02, 7.7], [8.87, 4.3, 2.75], [9.89, 9.31, 4.95], [1.22, 2.71, 2.33], [5.49, 6.01, 4.87], [1.39, 7.35, 5.78], [5.07, 3.15, 4.98], [1.35, 7.17, 0.42], [3.27, 4.77, 4.37], [3.33, 9.25, 8.95], [0.43, 0.38, 8.95], [7.12, 2.83, 0.67], [9.66, 7.34, 2.27], [5.12, 1.18, 9.43], [1.41, 0.24, 2.24], [2.97, 4.86, 6.86], [2.23, 1.86, 10.04], [8.95, 1.23, 2.19]], "Si": [[0.98, 6.99, 2.05], [7.9, 3.12, 6.97]]}}, "density": {"method": "The volume that VASP's r²SCAN+rVV10 gave after the learned potential's quench.", "known_error": "It was 4% from the measured density (root mean square) in 45 oxide glasses and dense films.", "g_per_cm3": 3.05}, "thermal_conductivity": {"method": "Calculated by the harmonic theory of Allen and Feldman, in r²SCAN+rVV10 without spin, by our plane-wave PAW DFT code. That relaxed the cell's atoms again at its volume, to 0.003 eV/Å, and found its force constants by perturbation theory, at 500 eV and Γ. They were interpolated to 4×4×4 wavevectors, with the long-ranged forces of the Born charges. A mode's diffusivity sums its couplings to the others by the heat flux, and we gave that sum's delta function a Gaussian's standard deviation of 1.5 meV, which is four spacings of the lower half of the modes. The modes have Bose–Einstein statistics, and the structure is frozen at every temperature. Anharmonicity, the long free paths of sound waves, any electrons' heat and a film's interfaces are left out.", "known_error": "It usually reads low, and it failed its check on films. For about 55 bulk oxide glasses at room temperature, it gave a median 0.8 of the measured value, and 0.65 to 1.1 for eight in ten. About a quarter of those were measured as diffusivities, which we multiplied by our own heat capacities. For 19 oxide and nitride films the median was 0.8 too, but that range was 0.5 to 1.6, and it predicted the changes between one laboratory's films no better than assuming none. In–Zn and In–Ga–Zn oxides read 0.45 to 0.75, and no oxide of Hf or Zr could be checked. Other temperatures are nearly unchecked, and the cold values can be much lower still, as Si₃N₄'s was at 100 K.", "cautions": ["Some of these results are doubtful; see the notes after them."], "at_300_k_w_per_m_k": 1.44, "along_x_y_and_z_at_300_k_w_per_m_k": [1.51, 1.43, 1.38], "by_temperature_w_per_m_k": {"100 K": 0.559, "150 K": 0.884, "200 K": 1.13, "250 K": 1.31, "300 K": 1.44, "400 K": 1.61, "500 K": 1.71, "600 K": 1.77}, "notes_on_the_results": {"cautions": ["In this cell, halving or doubling the Gaussian changes the value at 100 K by 12%."]}}, "dielectric_response": {"method": "Perturbation theory in r²SCAN+rVV10 by our DFT code, on a shifted 2×2×2 mesh, with the ions' part from the harmonic modes at Γ. One soft mode can dominate that part in a cell.", "known_error": "These weren't themselves checked against measurements. In 356 oxide cells both constants were a median 2% above those of a method in VASP, whose static constant erred by about 25% against measured oxides. That one was 1.6 to 1.8 times too high for five of nine films with much La or Zr, and only 0.4 to 0.6 of the four highest measured constants, those of Nb₂O₅, SrTa₂O₆, LaLuO₃ and a bismuth borate.", "electronic_dielectric_constant": 2.75, "static_dielectric_constant": 8.4, "mean_born_charges_e": {"Al": 2.7, "Mg": 2.04, "O": -1.81, "Si": 3.13}}, "run_times": ["r²SCAN+rVV10 relaxation, perturbation theory with a field and Allen–Feldman sums in our DFT code (98 atoms): 307 s on 16 vCPUs (AMD EPYC)."]}